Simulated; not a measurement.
{"formula": "Sc2FeC2", "space_group": "Pnma", "property": "magnetic ground state among collinear orders", "method": {"name": "r²SCAN", "program": "dft", "known_error": "On metals of V to Ni other than oxides and halides in our tests, it told rightly whether a magnet has a net moment or is an antiferromagnet in 82 of 96, made strong magnets' net moments 14% too large on average, and gave moments to 13 of 22 that have no magnetic order. Its competing phases and elements may have used any of our builds. Put on one zero, their energies agreed within 0.13 meV per atom in nine of ten, but about one magnetic run in fifty ended in another state."}, "notes": ["The moments are spins alone, and a site's is that within a sphere whose radius is about 0.4 of its atom's shortest bond.", "A label such as Sc2 counts that element's sites, in the structure's order.", "Moments that are too large can reverse the polarisation's sign, as they do in iron.", "r²SCAN puts the magnetic metals Cr, Fe and Co too low in energy beside many of their compounds, so one that has been made can seem unstable, most of all where that element is among its competing phases.", "In our tests r²SCAN made most magnetic metals' net moments too large, a few by over half. A weak moment can be several times too large, and even a large one may not be real."], "caution": "Some of these results are doubtful; see the notes after them.", "structure": {"cell": {"a": 6.067, "b": 4.687, "c": 9.078}, "sites": [["Sc", "4c", 0.0332, 0.25, 0.2161], ["Sc", "4c", 0.1684, 0.25, 0.5601], ["Fe", "4c", 0.2203, 0.25, 0.8643], ["C", "4c", 0.3216, 0.25, 0.0543], ["C", "4c", 0.4515, 0.25, 0.7352]], "relaxed_in": "r²SCAN", "starting_structure": "a calculated one from the Alexandria database"}, "values": {"magnetic_order": "ferrimagnetic", "kind_of_order_is_decided_in_this_method": true, "net_moment_μB_per_formula_unit": 0.53, "magnetisation_T": 0.096, "site_moments_μB": {"Sc2": [0.08, -0.03], "Fe": [1.67, -0.86], "C1": 0.04}, "spin_polarisation_at_fermi_level_percent": -2, "list_of_orders": [{"order": "the ground state's order (spins opposed in all of the Fe–Fe pairs at 3.65 Å and all at 4.33 Å)", "energy_meV_per_magnetic_atom": -26}, {"order": "spins opposed in half of the Fe–Fe pairs at 3.65 Å and all at 4.33 Å", "energy_meV_per_magnetic_atom": -15.5}, {"order": "spins opposed in half of the Fe–Fe pairs at 3.65 Å and half at 4.33 Å", "energy_meV_per_magnetic_atom": -14.8}, {"order": "spins opposed in half of the Fe–Fe pairs at 3.65 Å and none at 4.33 Å", "energy_meV_per_magnetic_atom": -7.3}, {"order": "parallel spins (1.0 μB on Fe)", "energy_meV_per_magnetic_atom": 0}]}, "ground_state": {"method": "r²SCAN", "program": "dft", "energy_above_hull_meV_per_atom": 70}, "notes_on_the_results": {"notes": ["By their coarse meshes of k-points, the list's energies can be several meV off.", "The polarisation is averaged over about 0.1 eV, and is negative since it favours the minority spin.", "Spins are opposed in all of the Fe–Fe pairs at 3.68 Å and in all at 4.33 Å.", "This is the lowest state found from 17 collinear starts. The list's distances and energies, per Fe, are from rougher runs with fewer k-points, on the structure relaxed from parallel spins. With the two compared states relaxed and with the full k-points, this state lies 42 meV per Fe below parallel spins. The list leaves out further states, from −2.0 up.", "In its magnetic order, a distortion shifts atoms by up to 0.03 Å, which is averaged out in the structure that is given."]}}